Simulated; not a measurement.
{"series": "Ions by the loss of NMe2 from WOₙ(NMe2), in the gas", "what_changes": "the number of O ligands, n", "about": "These values are gathered from the members' own records, and the series may have further members that aren't given here. A pair of members is compared in the methods that have both. The methods disagree on it if two put it in opposite orders, each by more than any stated margin, and it's otherwise too close to tell if one is within that margin. Signs are counted likewise. A percentage is null where the mean size is within the margin. Agreement between methods doesn't show that they're right.", "quantities": [{"quantity": "the threshold at 0 K of dissociative attachment, with the electron on what is lost, in eV", "methods_and_checks": ["A threshold is the least energy that an electron has to bring for the parts at rest, with no barrier or resonance calculated, and a negative one means that the step gives out energy. Single points in PySCF, in a triple-zeta basis with diffuse functions (quadruple zeta for CCSD(T)), on ωB97X-D3(BJ) structures, with a shared spin–orbit shift and, unless the value is vertical, zero-point energy. A member may never have been made. Each ion has the lowest form that any start reached. Other isomers weren't searched for, and may lie lower. Thresholds of attachment aren't checked against measurements."], "members": [{"member": "e⁻ + W(NMe2) → W + NMe2⁻", "note": "The spin–orbit shift, which is only rough for a transition metal's ions, is 0.30 eV for this value. The quintet of W lies too close to its septet to be sure of its spin.", "ωB97M-V": 3.13, "PBE0-D3(BJ)": 2.74, "r²SCAN-D4": 2.61, "B2GP-PLYP-D3(BJ)": 3.3, "CCSD(T)": 3.06}, {"member": "e⁻ + WO(NMe2) → WO + NMe2⁻", "note": "The methods disagree on the spin of WO: the singlet is lower in r²SCAN-D4, by up to 0.03 eV. The relaxed WO is taken as the triplet in every method.", "ωB97M-V": 2.96, "PBE0-D3(BJ)": 3.31, "r²SCAN-D4": 3.47, "B2GP-PLYP-D3(BJ)": 3.13, "CCSD(T)": 2.93}, {"member": "e⁻ + WO2(NMe2) → WO2 + NMe2⁻", "note": "In ωB97M-V, WO2 is a mixture of spins (⟨S²⟩ is 0.44, against 0.00 for a pure singlet), and no energy is corrected for that.", "ωB97M-V": 3.84, "PBE0-D3(BJ)": 3.9, "r²SCAN-D4": 3.85, "B2GP-PLYP-D3(BJ)": 3.98, "CCSD(T)": 3.78}], "agreement": {"margin": 0.05, "all methods": {"on_each_member's_sign": {"agree": 3, "disagree": 0}, "on_each_pair's_order": {"agree": 2, "disagree": 1}}, "PBE0-D3(BJ) against ωB97M-V": {"on_each_member's_sign": {"agree": 3, "disagree": 0}, "on_each_pair's_order": {"agree": 2, "disagree": 1}, "mean_difference": 0.00667, "mean_absolute_difference_as_percent_of_the_mean_size": 8.1, "mean_absolute_difference_in_changes_between_members_as_percent_of_their_mean_size": 84.1}, "r²SCAN-D4 against ωB97M-V": {"on_each_member's_sign": {"agree": 3, "disagree": 0}, "on_each_pair's_order": {"agree": 2, "disagree": 1}, "mean_difference": 0.0, "mean_absolute_difference_as_percent_of_the_mean_size": 10.5, "mean_absolute_difference_in_changes_between_members_as_percent_of_their_mean_size": 117.0}, "B2GP-PLYP-D3(BJ) against ωB97M-V": {"on_each_member's_sign": {"agree": 3, "disagree": 0}, "on_each_pair's_order": {"agree": 3, "disagree": 0}, "mean_difference": 0.16, "mean_absolute_difference_as_percent_of_the_mean_size": 4.8, "mean_absolute_difference_in_changes_between_members_as_percent_of_their_mean_size": 3.4}, "CCSD(T) against ωB97M-V": {"on_each_member's_sign": {"agree": 3, "disagree": 0}, "on_each_pair's_order": {"agree": 3, "disagree": 0}, "mean_difference": -0.0533, "mean_absolute_difference_as_percent_of_the_mean_size": 1.6, "mean_absolute_difference_in_changes_between_members_as_percent_of_their_mean_size": 4.5}}}, {"quantity": "the threshold at 0 K of dissociative ionisation, in eV", "methods_and_checks": ["A threshold is the least energy that an electron has to bring for the parts at rest, with no barrier or resonance calculated, and a negative one means that the step gives out energy. Single points in PySCF, in a triple-zeta basis with diffuse functions (quadruple zeta for CCSD(T)), on ωB97X-D3(BJ) structures, with a shared spin–orbit shift and, unless the value is vertical, zero-point energy. A member may never have been made. Each ion has the lowest form that any start reached. Other isomers weren't searched for, and may lie lower. The check that follows covers only the members that are marked as within it. On 16 measured thresholds of dissociative ionisation (of halomethanes, three hydrides and three carbonyls), ωB97M-V is off by a mean of 0.25 eV (2.1%), which passes the limit of 3% that was set beforehand, as do its trends."], "members": [{"member": "e⁻ + W(NMe2) → W⁺ + NMe2 + 2 e⁻", "ωB97M-V": 11.17, "PBE0-D3(BJ)": 10.95, "r²SCAN-D4": 10.93, "B2GP-PLYP-D3(BJ)": 11.29, "CCSD(T)": 11.21}, {"member": "e⁻ + WO(NMe2) → WO⁺ + NMe2 + 2 e⁻", "ωB97M-V": 11.49, "PBE0-D3(BJ)": 11.45, "r²SCAN-D4": 11.45, "B2GP-PLYP-D3(BJ)": 11.48, "CCSD(T)": 11.41}, {"member": "e⁻ + WO2(NMe2) → WO2⁺ + NMe2 + 2 e⁻", "ωB97M-V": 13.13, "PBE0-D3(BJ)": 13.02, "r²SCAN-D4": 12.95, "B2GP-PLYP-D3(BJ)": 13.03, "CCSD(T)": 12.98}], "agreement": {"margin": 0.05, "all methods": {"on_each_member's_sign": {"agree": 3, "disagree": 0}, "on_each_pair's_order": {"agree": 3, "disagree": 0}}, "PBE0-D3(BJ) against ωB97M-V": {"on_each_member's_sign": {"agree": 3, "disagree": 0}, "on_each_pair's_order": {"agree": 3, "disagree": 0}, "mean_difference": -0.123, "mean_absolute_difference_as_percent_of_the_mean_size": 1.0, "mean_absolute_difference_in_changes_between_members_as_percent_of_their_mean_size": 9.2}, "r²SCAN-D4 against ωB97M-V": {"on_each_member's_sign": {"agree": 3, "disagree": 0}, "on_each_pair's_order": {"agree": 3, "disagree": 0}, "mean_difference": -0.153, "mean_absolute_difference_as_percent_of_the_mean_size": 1.3, "mean_absolute_difference_in_changes_between_members_as_percent_of_their_mean_size": 10.2}, "B2GP-PLYP-D3(BJ) against ωB97M-V": {"on_each_member's_sign": {"agree": 3, "disagree": 0}, "on_each_pair's_order": {"agree": 3, "disagree": 0}, "mean_difference": 0.00333, "mean_absolute_difference_as_percent_of_the_mean_size": 0.6, "mean_absolute_difference_in_changes_between_members_as_percent_of_their_mean_size": 11.2}, "CCSD(T) against ωB97M-V": {"on_each_member's_sign": {"agree": 3, "disagree": 0}, "on_each_pair's_order": {"agree": 3, "disagree": 0}, "mean_difference": -0.0633, "mean_absolute_difference_as_percent_of_the_mean_size": 0.8, "mean_absolute_difference_in_changes_between_members_as_percent_of_their_mean_size": 9.7}}}, {"quantity": "the threshold at 0 K of dissociative attachment, with the electron on what remains, in eV", "methods_and_checks": ["A threshold is the least energy that an electron has to bring for the parts at rest, with no barrier or resonance calculated, and a negative one means that the step gives out energy. Single points in PySCF, in a triple-zeta basis with diffuse functions (quadruple zeta for CCSD(T)), on ωB97X-D3(BJ) structures, with a shared spin–orbit shift and, unless the value is vertical, zero-point energy. A member may never have been made. Each ion has the lowest form that any start reached. Other isomers weren't searched for, and may lie lower. Thresholds of attachment aren't checked against measurements."], "members": [{"member": "e⁻ + W(NMe2) → W⁻ + NMe2", "ωB97M-V": 2.54, "PBE0-D3(BJ)": 2.38, "r²SCAN-D4": 2.31, "B2GP-PLYP-D3(BJ)": 2.76, "CCSD(T)": 2.47}, {"member": "e⁻ + WO(NMe2) → WO⁻ + NMe2", "ωB97M-V": 2.44, "PBE0-D3(BJ)": 2.65, "r²SCAN-D4": 2.7, "B2GP-PLYP-D3(BJ)": 2.76, "CCSD(T)": 2.51}, {"member": "e⁻ + WO2(NMe2) → WO2⁻ + NMe2", "note": "In the reference determinant of CCSD(T), WO2⁻ is a mixture of spins (⟨S²⟩ is 1.09, against 0.75 for a pure doublet), which makes CCSD(T) and B2GP-PLYP-D3(BJ) less sure.", "ωB97M-V": 2.13, "PBE0-D3(BJ)": 2.21, "r²SCAN-D4": 2.16, "B2GP-PLYP-D3(BJ)": 2.48, "CCSD(T)": 2.23}], "agreement": {"margin": 0.05, "all methods": {"on_each_member's_sign": {"agree": 3, "disagree": 0}, "on_each_pair's_order": {"agree": 2, "disagree": 1}}, "PBE0-D3(BJ) against ωB97M-V": {"on_each_member's_sign": {"agree": 3, "disagree": 0}, "on_each_pair's_order": {"agree": 2, "disagree": 1}, "mean_difference": 0.0433, "mean_absolute_difference_as_percent_of_the_mean_size": 6.3, "mean_absolute_difference_in_changes_between_members_as_percent_of_their_mean_size": 90.2}, "r²SCAN-D4 against ωB97M-V": {"on_each_member's_sign": {"agree": 3, "disagree": 0}, "on_each_pair's_order": {"agree": 2, "disagree": 1}, "mean_difference": 0.02, "mean_absolute_difference_as_percent_of_the_mean_size": 7.3, "mean_absolute_difference_in_changes_between_members_as_percent_of_their_mean_size": 119.5}, "B2GP-PLYP-D3(BJ) against ωB97M-V": {"on_each_member's_sign": {"agree": 3, "disagree": 0}, "on_each_pair's_order": {"agree": 2, "disagree": 0, "too_close_to_tell": 1}, "mean_difference": 0.297, "mean_absolute_difference_as_percent_of_the_mean_size": 12.5, "mean_absolute_difference_in_changes_between_members_as_percent_of_their_mean_size": 31.7}, "CCSD(T) against ωB97M-V": {"on_each_member's_sign": {"agree": 3, "disagree": 0}, "on_each_pair's_order": {"agree": 2, "disagree": 0, "too_close_to_tell": 1}, "mean_difference": 0.0333, "mean_absolute_difference_as_percent_of_the_mean_size": 3.4, "mean_absolute_difference_in_changes_between_members_as_percent_of_their_mean_size": 41.5}}}]}